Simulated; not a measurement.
{"formula": "HfZnGe2", "space_group": "P4/nmm", "property": "electric field gradients and quadrupole couplings", "method": {"name": "r²SCAN", "program": "dft", "known_error": "In our tests on 74 crystals, 83 quadrupole couplings of various elements lay typically 10% from the measured ones, and within 25% four times in five, though small ones can be far off."}, "notes": ["The gradients are for atoms at rest. Vzz is the tensor's principal value of largest size. A coupling is the size of eQVzz/h, for the isotope's tabulated quadrupole moment Q (Stone, IAEA, INDC(NDS)-0833, 2021). A site's number counts its element's sites in the structure's order.", "Spin–orbit coupling is left out, which can move the gradients at and beside Hf. In our tests it moved some heavy elements' by next to nothing, and Bi's in Bi₂Se₃ by over half."], "caution": "Some of these results are doubtful; see the notes after them.", "structure": {"origin_choice": 2, "cell": {"a": 3.79, "c": 9.409}, "sites": [["Hf", "2c", 0.25, 0.25, 0.2719], ["Zn", "2a", 0.75, 0.25, 0], ["Ge", "2b", 0.75, 0.25, 0.5], ["Ge", "2c", 0.25, 0.25, 0.807]], "relaxed_in": "r²SCAN", "starting_structure": "a calculated one from the Alexandria database"}, "values": {"sites": {"Hf": {"Vzz_1e21_V_per_m2": 3.02, "asymmetry": 0.0, "isotope": "177Hf", "quadrupole_coupling_size_MHz": 246, "highest_NQR_line_MHz": 52.8}, "Zn": {"Vzz_1e21_V_per_m2": -0.07, "asymmetry": 0.0, "Vzz_axis": "along c", "isotope": "67Zn", "quadrupole_coupling_size_MHz": 0.211, "highest_NQR_line_MHz": 0.063}, "Ge1": {"Vzz_1e21_V_per_m2": -12.5, "asymmetry": 0.0, "isotope": "73Ge", "quadrupole_coupling_size_MHz": 59.0, "highest_NQR_line_MHz": 9.83}, "Ge2": {"Vzz_1e21_V_per_m2": 15.0, "asymmetry": 0.0, "isotope": "73Ge", "quadrupole_coupling_size_MHz": 71.1, "highest_NQR_line_MHz": 11.8}}}, "ground_state": {"method": "r²SCAN", "program": "dft", "energy_above_hull_meV_per_atom": 6, "magnetic_order": "none"}, "notes_on_the_results": {"notes": ["At Zn, a coarser mesh of k-points changes the gradient by 50%.", "At Hf, Ge1 and Ge2, a coarser mesh of k-points may change the gradient by up to a quarter, or by 0.04 × 10²¹ V/m² where it is small."]}, "run_times": {"this_property": ["r²SCAN single point with electric field gradients (8 atoms, 2,700 k-points): 17 s on 16 vCPUs (AMD EPYC).", "r²SCAN single point with electric field gradients (8 atoms, 1,352 k-points): 28 s on 4 vCPUs (AMD EPYC).", "Together these used 6.4 vCPU-minutes."]}}